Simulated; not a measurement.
{"formula": "La2Y3", "space_group": "Pnma", "property": "electric field gradients and quadrupole couplings", "method": {"name": "r²SCAN", "program": "dft", "known_error": "These runs use the DFT code's usual PAW data, as the ground state did."}, "notes": ["The gradients are for atoms at rest. Vzz is the tensor's principal value of largest size. A coupling is the size of eQVzz/h, for the isotope's tabulated quadrupole moment Q (Stone, IAEA, INDC(NDS)-0833, 2021). A site's number counts its element's sites in the structure's order.", "The gradients are those of the magnetic state, whose order, uneven filling of the orbitals or slight distortion can give a site a gradient or an asymmetry that the structure's symmetry forbids. Where it makes a site's atoms differ, the largest is given. An NQR line leaves out the hyperfine field of that order, which would split it.", "The remaining notes are on the crystal's structure and ground state.", "r²SCAN can give a metal moments that are too large, or that the real one lacks, and can choose the wrong order."], "caution": "Some of these results are doubtful; see the notes after them.", "structure": {"cell": {"a": 11.8, "b": 3.636, "c": 16.53}, "sites": [["La", "4c", 0.1338, 0.25, 0.0411], ["La", "4c", 0.1331, 0.25, 0.6423], ["Y", "4c", 0.1056, 0.25, 0.4357], ["Y", "4c", 0.3687, 0.25, 0.3341], ["Y", "4c", 0.3802, 0.25, 0.7465]], "relaxed_in": "r²SCAN", "starting_structure": "a calculated one from the Alexandria database"}, "values": {"sites": {"La1": {"Vzz_1e21_V_per_m2": -8.25, "asymmetry": 0.36, "Vzz_axis": "at 90° to its shortest bond (to La)", "isotope": "139La", "quadrupole_coupling_size_MHz": 41.1, "highest_NQR_line_MHz": 8.69}, "La2": {"Vzz_1e21_V_per_m2": 2.35, "asymmetry": 0.75, "Vzz_axis": "at 22° to its shortest bond (to Y)", "isotope": "139La", "quadrupole_coupling_size_MHz": 11.7, "highest_NQR_line_MHz": 2.36}, "Y1": {"Vzz_1e21_V_per_m2": -3.33, "asymmetry": 0.56}, "Y2": {"Vzz_1e21_V_per_m2": 1.22, "asymmetry": 0.37}, "Y3": {"Vzz_1e21_V_per_m2": 4.3, "asymmetry": 0.32}}}, "ground_state": {"method": "r²SCAN", "program": "dft", "energy_above_hull_meV_per_atom": null, "magnetic_order": "antiferromagnetic"}, "notes_on_the_results": {"notes": ["At Y1, Y2 and Y3, a coarser mesh of k-points may change the gradient by up to a quarter, or by 0.04 × 10²¹ V/m² where it is small.", "The remaining notes are on the crystal's structure and ground state.", "We don't give the energy above the hull, which is in doubt."]}, "run_times": {"this_property": ["r²SCAN single point with electric field gradients (20 atoms, 288 k-points, spin-polarised): 18 min on 16 vCPUs (Intel Xeon).", "r²SCAN single point with electric field gradients on a coarser k-mesh as a check (20 atoms, 120 k-points, spin-polarised): 4.1 min on 16 vCPUs (Intel Xeon).", "Together these used 6.0 vCPU-hours."]}}